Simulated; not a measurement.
{"formula": "FrRaBi", "space_group": "Pnma", "property": "orbital make-up of the electronic states", "method": {"name": "r²SCAN+rVV10, with Löwdin's projections of the states", "program": "our DFT code", "known_error": "In our tests on 61 crystals, our DFT code and VASP agreed within 0.05 eV on a centre and 1 point on a share nine times in ten, but another choice of orbitals often changes a share by 10 to 60% of itself, and typically moves a centre by 0.1 eV, or by 0.3 for an early metal's d and 0.7 for a metal's p."}, "notes": ["Our DFT code projects the states on free atoms' orbitals, made orthogonal by Löwdin's method, and our own script averages over energy, so counts and shares are approximate.", "A shell's centre is the mean energy of the middle 80% of its filled states, over all its element's atoms, and its marks are the means around their 10% and 90% points. Its count includes its share of the bonds, so a formally empty shell has one too.", "Energies are from the valence-band top, and states are counted down to −17 eV. A shell may have gaps between its marks, so its centre is a mean and needn't be a level. Weight in a distant band can pull a mark far out, and the centre too.", "The shares of the highest filled and the lowest empty state are means over any states that are degenerate with them. Those within 0.3 eV can differ, since a flatter band nearby can outweigh that state.", "The empty d shell of Ra is projected on for the shares, and not for the counts.", "The d shell of Ra is wide enough to take in part of the neighbours' states, so its weight in the filled states can be too high.", "These states are calculated without spin–orbit coupling, which would split Bi 6p, and could mix or swap the make-up of the band edges.", "The remaining notes are on the crystal's structure and ground state.", "Nearly all the compounds of Fr and Ra from which the hull is built are copies of like elements' compounds, so a missing competing phase is likelier than usual.", "The ground state's two gaps alone don't show whether spin–orbit coupling has inverted the bands.", "Without spin–orbit coupling, the gap in r²SCAN+rVV10 of a compound of Pb, Bi or Po can be far wider than the real one, as it is in PbTe and Bi₂Te₃.", "With spin–orbit coupling a gap in r²SCAN+rVV10 is usually too narrow, unless the bands are inverted, so it needn't be nearer the real one than the gap without."], "caution": "Some of these results are doubtful; see the notes after them.", "structure": {"cell": {"a": 9.955, "b": 6.026, "c": 10.568}, "sites": [["Fr", "4c", 0.0112, 0.25, 0.1743], ["Ra", "4c", 0.1535, 0.25, 0.5832], ["Bi", "4c", 0.2897, 0.25, 0.8991]], "relaxed_in": "r²SCAN+rVV10", "starting_structure": "a guess, made by putting other elements into another crystal's structure, with its cell estimated from like compounds, by learned potentials and a fit to DFT's volumes"}, "values": {"filled_shells": {"Bi 6s": {"electrons_per_atom": 1.9, "centre_eV": -9.18, "lower_mark_eV": -10.0, "upper_mark_eV": -8.4}, "Bi 6p": {"electrons_per_atom": 4.8, "centre_eV": -0.63, "lower_mark_eV": -1.4, "upper_mark_eV": -0.3}}, "shares_within_0.3_eV_of_the_valence_band_top_percent": {"Bi 6p": 79, "Ra 6d": 13, "the rest": 8}, "shares_within_0.3_eV_of_the_conduction_band_bottom_percent": {"Bi 6s": 19, "Bi 6p": 6, "Ra 6d": 4, "the rest": 71}, "shares_of_the_highest_filled_state_percent": {"Bi 6p": 87, "Ra 6d": 8, "the rest": 5}, "shares_of_the_lowest_empty_state_percent": {"Bi 6s": 21, "Ra 6d": 1, "the rest": 78}}, "ground_state": {"method": "r²SCAN+rVV10", "program": "our DFT code", "energy_above_hull_meV_per_atom": 0, "magnetic_order": "none"}, "notes_on_the_results": {"notes": ["At the conduction-band bottom the band is so light that few k-points lie near it, so the shares within 0.3 eV of it may be off by 10 points.", "The rest of the states lies in shells that aren't named, such as most elements' outer s, or in no orbital, as between the atoms. At the conduction-band bottom it is so large that the named shells are a poor description. Most metals' empty p shells aren't projected on, so their neighbours' counts and shares take in part of that weight."]}, "run_times": {"this_property": ["Our DFT code, r²SCAN+rVV10 single point with density of states, 2 runs (12 atoms, 45 k-points, 324-point k-mesh for the density of states): 1.9 to 3.0 min each on 16 vCPUs (Intel Xeon).", "Of these, the runs added for the analysis of the shells (methods run: r²SCAN+rVV10) used 47 vCPU-minutes.", "Of these, the runs added for the analysis of the band edges (methods run: r²SCAN+rVV10) used 30 vCPU-minutes.", "A calculation may also rest on runs that weren't added for it."]}}